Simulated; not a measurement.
{"formula": "Ba2InBiO", "space_group": "P2_1/m", "property": "refractive index and optical absorption", "method": {"name": "r²SCAN with spin–orbit coupling, by independent particles, with the shift that would give HSE06's gap without the coupling, and without excitons, local fields or phonons", "program": "dft", "known_error": "In our tests it missed 15 measured gaps of compounds of Tl, Pb or Bi by 0.4 eV on average, mostly too low, and eight refractive indices were 4% too high."}, "notes": ["Each transition is smeared by 0.1 eV, which limits how well an onset is placed.", "The remaining notes are on the crystal's structure and ground state.", "Without spin–orbit coupling, the gap in r²SCAN+rVV10 of a compound of Pb, Bi or Po can be far wider than the real one, as it is in PbTe and Bi₂Te₃."], "values": {"refractive_index_at_long_wavelengths": 3.5, "electronic_permittivity": 12.3, "refractive_index_at_589_nm": 3.44, "refractive_index_at_589_nm_by_polarisation": {"along c": 3.15, "perpendicular to the bc plane": 3.18, "along b": 3.96}, "birefringence_at_long_wavelengths": 0.9, "birefringence_at_589_nm": 0.81, "abbe_number": null, "onset_of_direct_absorption_at_1_per_μm_eV": 0.45, "onset_above_band_gap_eV": 0.08, "onset_of_direct_absorption_at_10_per_μm_eV": 1.38, "direct_absorption_at_589_nm_per_μm": 34, "efficiency_of_an_ideal_solar_cell_0.5_μm_thick_by_direct_absorption_percent": 8.3}, "structure": {"cell": {"a": 7.121, "b": 4.628, "c": 10.304, "beta": 104.8}, "sites": [["Ba", "2e", 0.1783, 0.25, 0.3962], ["Ba", "2e", 0.7046, 0.25, 0.9092], ["In", "2e", 0.6467, 0.25, 0.3309], ["Bi", "2e", 0.1771, 0.25, 0.7964], ["O", "2e", 0.3469, 0.25, 0.2157]], "relaxed_in": "r²SCAN+rVV10", "starting_structure": "a calculated one from the Alexandria database"}, "ground_state": {"method": "r²SCAN+rVV10", "program": "dft", "energy_above_hull_meV_per_atom": 51, "magnetic_order": "none"}, "notes_on_the_results": {"notes": ["Every transition is moved up by 0.09 eV, which without the coupling would make the least direct gap 0.59 eV, as in HSE06. The coupling narrows r²SCAN's least direct gap by 0.13 eV, to 0.36 eV, which the shift makes 0.45 eV. It narrows r²SCAN's band gap by 0.05 eV, and the same change turns the 0.42 eV in HSE06 into 0.38 eV.", "Some polarisation reaches 1 per μm at 0.45 eV, and at 0.97 eV all of them do, a spread of 0.52 eV. The first polarisation lies at 31° from a and the last at 31° from c, 75° apart.", "Up to 7 eV, the mean ε₂, smoothed by 0.1 eV, has a peak of 11 at 2.2 eV.", "Light of 589 nm lies above the direct gap, so the index there is the real part of a complex one, which we haven't tested and which can change fast with the wavelength. The mean index doesn't rise from 656 nm to 486, where it is 3.52 and 2.69, so it has no Abbe number.", "Sunlight (AM1.5G) offers 67.2 mA/cm² above the band gap of 0.38 eV, of which a film 500 nm thick on a mirror, with no reflection at its front, absorbs 65.1 by direct transitions. With only the radiative loss of a perfect absorber with that gap, a film's efficiency would be 8.3%.", "Without the coupling, by the same functional and shift, absorption would reach 1 per μm at 0.63 eV, which is 0.21 eV above its band gap of 0.42 eV; the spread between polarisations would be 0.63 eV; at 589 nm the absorption would be 28 per μm and the index 3.48; a film's efficiency would be 9.7%.", "The onsets share the error of HSE06's gap. In our tests on 27 semiconductors to which it gave under 1 eV, HSE06 missed the measured gap by 0.2 eV on average."]}, "run_times": {"this_property": ["r²SCAN single point, 2 runs (10 atoms): 7 s (36 k-points) and 16 s (120 k-points) on 4 vCPUs (Intel Xeon).", "r²SCAN single point with band energies (10 atoms, 72 k-points, bands at 130 k-points): 18 s on 16 vCPUs (AMD EPYC).", "r²SCAN single point with band energies, 2 runs (10 atoms, 72 k-points, bands at 15 k-points): 11 to 12 s each on 4 vCPUs (AMD EPYC).", "HSE06 single point with band energies, 2 runs (10 atoms, 50 k-points): 26 s (bands at 5 k-points) and 32 s (bands at 6 k-points) on 16 vCPUs (AMD EPYC).", "r²SCAN+SOC single point with band energies (10 atoms, 50 k-points, with a search for the band edges over many further k-points): 16 s on 16 vCPUs (AMD EPYC).", "r²SCAN+SOC ground state and band symmetries (10 atoms, 96 k-points): 90 s on 16 vCPUs (AMD EPYC).", "r²SCAN+SOC single point with independent-particle optics (10 atoms, 120 k-points, 960-point k-mesh for the optics, 262 bands): 7.0 min on 16 vCPUs (AMD EPYC).", "r²SCAN single point with independent-particle optics (10 atoms, 120 k-points, 960-point k-mesh for the optics, 131 bands): 62 s on 16 vCPUs (AMD EPYC).", "r²SCAN single point with independent-particle optics (10 atoms, 100 k-points, 50-point k-mesh for the optics, 131 bands, k·p interpolation between the k-points): 69 s on 4 vCPUs (AMD EPYC).", "Together these used 3.1 vCPU-hours."]}}